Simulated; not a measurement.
{"material": "amorphous Ca₀.₈La₀.₂O₁.₁ on Si", "family": "amorphous insulators on silicon, germanium and other cubic channels", "design": {"channel": "Si", "host": "Ca", "guest": "La", "share": 0.2, "nitrogen": 0}, "what": "one periodic stack of amorphous Ca₀.₈La₀.₂O₁.₁ and Si(001), with two interfaces", "formula": "Ca48La12O82Si88", "method": "A stack is periodic, with two abrupt interfaces on Si(001), and has no native oxide, interlayer, hydrogen or fixed charge. The insulator has just enough extra anions to take the electrons of the faces' cut bonds. The insulator was melted and quenched between the faces by the learned potential PET-MAD, with every mass set to 25 u, under restraints that keep the channel whole, its back bonds free of anions, the anions apart and the film unpolarised. Then r²SCAN relaxed it for up to about eight steps at one k-point, with the channel's inner planes held, and lined up the two sides by the potentials at their atoms. The insulator's edges are medians over 6 cells of the glass alone, which PET-MAD quenched and r²SCAN relaxed. They are from PBE0 with 1/ε∞ of exact exchange, in one snapshot of PET-MAD's zero-point and 300 K vibrations. The channel's edges are HSE06's at r²SCAN's lattice, with the valence edge raised as spin–orbit coupling raises r²SCAN's. The code is our DFT code, but for the channel's lattice and spin–orbit shift and the glass's ε∞, which are VASP's.", "check_against_measurements": {"summary": "This method failed its check, against internal photoemission from one group on 12 channels and photoemission from seven groups on silicon. Between channels, a change in the insulator's conduction edge over the channel's valence edge was 0.68 eV off (root mean square), where 0.5 was allowed and predicting no change gives 0.70. A change of insulator was 0.69 eV off for electrons, against 0.64, and 0.87 for holes, against 0.92. Without silica, both were about twice as far off as predicting no change. Against internal photoemission, the conduction edges of insulators other than silica lay 0.5 eV too low on silicon, on average, and 0.5 eV too high on germanium. Barriers for holes were 0.7 eV too high on average, and Al₂O₃'s and HfO₂'s on silicon 0.9 to 2.3 eV too high. Nine of the alloy channels weren't compared, SiGe among them. The channel's gap, which the barrier for electrons subtracts, is unchecked, as are the density, the permittivity and the bonds.", "properties": {}}, "caveats": ["The potential feels no long-range field, and it sets where the ions near the interface end up, and so the interface's dipole. Melting eight pairs again in r²SCAN moved their mean barriers by up to 0.7 eV, and the standard errors leave that out.", "A stack has a gap if r²SCAN gives it over 0.3 eV at its one k-point. The others are averaged in, and the mean is unsound if they are the majority.", "By our own rule, a cell is partly crystallised if its cations' strongest Bragg peak is over half a perfect crystal's. Glassy ones have 0.15 to 0.4 of it, and some lie between.", "The hybrid's gaps of these glasses can miss those of real films by about 2 eV either way. Silica's is 9.9 eV against a measured 8.9 (Afanas'ev and Stesmans, 2000)."], "this_stack": {"electron_barrier_ev": 1.417, "hole_barrier_ev": 2.142, "r2scan_gap_at_one_k_point_ev": 1.148}, "mean_of_all_stacks": {"electron_barrier_ev": 1.241, "hole_barrier_ev": 2.318, "percent_with_a_gap": 90.0}, "partly_crystallised": false, "strongest_bragg_peak_of_the_cations": 0.205, "mean_atom_of_the_channel_faces": {"bonds_to_insulator_anions": 2.0, "bonds_to_insulator_cations": 0.0, "bonds_along_the_face": 0.0, "share_with_under_four_bonds": 0.0}, "largest_force_left_ev_angstrom": 0.165, "quench_ps": 14.1, "structure_from_learned_potential": {"lattice_angstrom": [[10.88, 0.0, 0.0], [0.0, 10.88, 0.0], [0.0, 0.0, 37.817]], "sites_fractional": [["Si", 0.9796, 0.9871, 0.3581], ["Si", 0.2753, 0.2742, 0.3591], ["Si", 0.0344, 0.5258, 0.359], ["Si", 0.235, 0.7401, 0.3599], ["Si", 0.5202, 0.0326, 0.3597], ["Si", 0.7317, 0.2355, 0.3631], ["Si", 0.4741, 0.491, 0.3623], ["Si", 0.7719, 0.7794, 0.3622], ["Si", 0.1311, 0.3788, 0.3231], ["Si", 0.3797, 0.1331, 0.3228], ["Si", 0.1251, 0.8791, 0.3238], ["Si", 0.3742, 0.6294, 0.3239], ["Si", 0.6249, 0.382, 0.3277], ["Si", 0.8697, 0.13, 0.324], ["Si", 0.6265, 0.8813, 0.3254], ["Si", 0.8792, 0.6316, 0.3262], ["Si", 0.001, 0.2517, 0.2884], ["Si", 0.2524, 0.0033, 0.2883], ["Si", 0.0014, 0.752, 0.2878], ["Si", 0.2532, 0.5034, 0.2869], ["Si", 0.5061, 0.2578, 0.288], ["Si", 0.7504, 0.0017, 0.2875], ["Si", 0.503, 0.7531, 0.2887], ["Si", 0.7519, 0.5031, 0.2901], ["Si", 0.125, 0.125, 0.2517], ["Si", 0.375, 0.375, 0.2517], ["Si", 0.125, 0.625, 0.2517], ["Si", 0.375, 0.875, 0.2517], ["Si", 0.625, 0.125, 0.2517], ["Si", 0.875, 0.375, 0.2517], ["Si", 0.625, 0.625, 0.2517], ["Si", 0.875, 0.875, 0.2517], ["Si", 0.0, 0.0, 0.2158], ["Si", 0.25, 0.25, 0.2158], ["Si", 0.0, 0.5, 0.2158], ["Si", 0.25, 0.75, 0.2158], ["Si", 0.5, 0.0, 0.2158], ["Si", 0.75, 0.25, 0.2158], ["Si", 0.5, 0.5, 0.2158], ["Si", 0.75, 0.75, 0.2158], ["Si", 0.125, 0.375, 0.1798], ["Si", 0.375, 0.125, 0.1798], ["Si", 0.125, 0.875, 0.1798], ["Si", 0.375, 0.625, 0.1798], ["Si", 0.625, 0.375, 0.1798], ["Si", 0.875, 0.125, 0.1798], ["Si", 0.625, 0.875, 0.1798], ["Si", 0.875, 0.625, 0.1798], ["Si", 0.0, 0.25, 0.1438], ["Si", 0.25, 0.0, 0.1438], ["Si", 0.0, 0.75, 0.1438], ["Si", 0.25, 0.5, 0.1438], ["Si", 0.5, 0.25, 0.1438], ["Si", 0.75, 0.0, 0.1438], ["Si", 0.5, 0.75, 0.1438], ["Si", 0.75, 0.5, 0.1438], ["Si", 0.125, 0.125, 0.1079], ["Si", 0.375, 0.375, 0.1079], ["Si", 0.125, 0.625, 0.1079], ["Si", 0.375, 0.875, 0.1079], ["Si", 0.625, 0.125, 0.1079], ["Si", 0.875, 0.375, 0.1079], ["Si", 0.625, 0.625, 0.1079], ["Si", 0.875, 0.875, 0.1079], ["Si", 0.0025, 0.9981, 0.072], ["Si", 0.2546, 0.2477, 0.073], ["Si", 0.003, 0.4989, 0.0715], ["Si", 0.2528, 0.7488, 0.0705], ["Si", 0.5022, 0.9992, 0.0709], ["Si", 0.752, 0.2483, 0.071], ["Si", 0.5004, 0.5005, 0.072], ["Si", 0.7525, 0.7503, 0.0724], ["Si", 0.1358, 0.3744, 0.0372], ["Si", 0.3807, 0.1301, 0.0355], ["Si", 0.1296, 0.8778, 0.0347], ["Si", 0.3844, 0.6278, 0.0339], ["Si", 0.6244, 0.3754, 0.036], ["Si", 0.882, 0.1239, 0.0352], ["Si", 0.6351, 0.8782, 0.0354], ["Si", 0.882, 0.6306, 0.0363], ["Si", 0.0328, 0.2299, 0.0021], ["Si", 0.24, 0.0236, 0.0001], ["Si", 0.9855, 0.7742, 0.9982], ["Si", 0.2768, 0.4785, 1.0], ["Si", 0.4836, 0.2731, 0.9979], ["Si", 0.7784, 0.9814, 0.9981], ["Si", 0.5378, 0.7342, 0.9988], ["Si", 0.7366, 0.5199, 0.0036], ["Ca", 0.482, 0.2726, 0.7391], ["Ca", 0.5122, 0.8843, 0.6925], ["O", 0.0106, 0.7321, 0.828], ["O", 0.924, 0.3693, 0.7613], ["Ca", 0.7307, 0.4314, 0.7548], ["Ca", 0.8793, 0.3028, 0.5681], ["O", 0.0653, 0.3738, 0.6908], ["O", 0.6853, 0.7042, 0.5621], ["O", 0.2485, 0.7244, 0.4985], ["Ca", 0.5787, 0.6993, 0.7736], ["O", 0.1513, 0.1226, 0.7187], ["La", 0.4445, 0.7982, 0.8524], ["O", 0.7322, 0.2892, 0.5258], ["O", 0.8256, 0.8031, 0.6312], ["O", 0.3159, 0.2812, 0.7736], ["O", 0.4775, 0.0575, 0.7287], ["Ca", 0.2876, 0.0692, 0.7628], ["Ca", 0.7721, 0.0649, 0.5253], ["Ca", 0.7808, 0.2713, 0.4625], ["O", 0.5659, 0.5976, 0.4948], ["O", 0.5259, 0.4979, 0.7499], ["O", 0.9484, 0.5864, 0.532], ["O", 0.2324, 0.4634, 0.465], ["Ca", 0.0891, 0.1328, 0.9211], ["Ca", 0.3538, 0.4829, 0.7854], ["O", 0.4596, 0.9843, 0.396], ["Ca", 0.6242, 0.7911, 0.6161], ["Ca", 0.9562, 0.5278, 0.806], ["La", 0.3393, 0.9177, 0.5018], ["O", 0.2242, 0.2194, 0.3963], ["La", 0.6477, 0.8015, 0.5083], ["O", 0.883, 0.0944, 0.5773], ["O", 0.6622, 0.4168, 0.8974], ["Ca", 0.7369, 0.5148, 0.5243], ["Ca", 0.0209, 0.449, 0.491], ["La", 0.7952, 0.7374, 0.691], ["La", 0.0313, 0.7336, 0.8885], ["O", 0.8536, 0.8739, 0.5044], ["O", 0.1041, 0.153, 0.8052], ["La", 0.6029, 0.4627, 0.8399], ["La", 0.2315, 0.2517, 0.6742], ["Ca", 0.0133, 0.537, 0.7241], ["Ca", 0.5572, 0.51, 0.6889], ["Ca", 0.0319, 0.7588, 0.5088], ["Ca", 0.0885, 0.0985, 0.5802], ["O", 0.7964, 0.2801, 0.3987], ["O", 0.3417, 0.1138, 0.4648], ["O", 0.1474, 0.5217, 0.7715], ["O", 0.2854, 0.7897, 0.3978], ["Ca", 0.6705, 0.0099, 0.7573], ["O", 0.8788, 0.8831, 0.3734], ["O", 0.3024, 0.9703, 0.9646], ["Ca", 0.8805, 0.212, 0.7173], ["Ca", 0.7632, 0.2529, 0.9499], ["O", 0.8101, 0.1977, 0.6606], ["O", 0.1311, 0.1221, 0.9872], ["O", 0.1725, 0.9109, 0.7793], ["Ca", 0.5034, 0.7772, 0.4092], ["La", 0.9183, 0.9345, 0.4463], ["O", 0.4114, 0.3854, 0.8448], ["O", 0.3788, 0.3759, 0.9877], ["O", 0.1188, 0.9728, 0.4643], ["Ca", 0.8058, 0.0223, 0.6283], ["O", 0.7174, 0.2847, 0.8267], ["O", 0.1359, 0.6315, 0.3718], ["O", 0.879, 0.8745, 0.9871], ["O", 0.7857, 0.5196, 0.6989], ["O", 0.6551, 0.8254, 0.7317], ["Ca", 0.6067, 0.4871, 0.4477], ["Ca", 0.896, 0.2012, 0.8035], ["O", 0.5355, 0.0732, 0.8913], ["O", 0.3766, 0.3782, 0.374], ["O", 0.7952, 0.463, 0.9682], ["O", 0.6113, 0.98, 0.6485], ["Ca", 0.0355, 0.9436, 0.7366], ["O", 0.5633, 0.0095, 0.5218], ["O", 0.0717, 0.2839, 0.5425], ["Ca", 0.5546, 0.0648, 0.4494], ["O", 0.8031, 0.483, 0.4669], ["O", 0.7434, 0.5928, 0.8003], ["O", 0.4946, 0.7901, 0.961], ["O", 0.9848, 0.2901, 0.9661], ["O", 0.5923, 0.8934, 0.8137], ["La", 0.7193, 0.6177, 0.9175], ["O", 0.821, 0.7828, 0.8922], ["Ca", 0.1794, 0.7187, 0.79], ["O", 0.002, 0.716, 0.4512], ["O", 0.0476, 0.9486, 0.891], ["Ca", 0.8698, 0.6012, 0.4245], ["Ca", 0.3516, 0.3149, 0.4392], ["Ca", 0.8601, 0.355, 0.8772], ["Ca", 0.4485, 0.2668, 0.9006], ["Ca", 0.2436, 0.01, 0.4152], ["O", 0.8849, 0.1871, 0.9075], ["O", 0.2002, 0.0203, 0.5376], ["O", 0.875, 0.0545, 0.7538], ["O", 0.8615, 0.4635, 0.6038], ["O", 0.3753, 0.3694, 0.5381], ["O", 0.6818, 0.2405, 0.7314], ["O", 0.3885, 0.6833, 0.805], ["O", 0.5692, 0.6983, 0.666], ["Ca", 0.0447, 0.9683, 0.8277], ["Ca", 0.1204, 0.2996, 0.7567], ["O", 0.8352, 0.0061, 0.8377], ["O", 0.5057, 0.5588, 0.3992], ["O", 0.0418, 0.719, 0.9619], ["La", 0.2751, 0.7504, 0.9516], ["O", 0.2455, 0.2248, 0.8953], ["Ca", 0.3652, 0.5447, 0.5066], ["Ca", 0.5232, 0.2427, 0.5189], ["La", 0.2053, 0.294, 0.8409], ["O", 0.5035, 0.8581, 0.462], ["O", 0.9191, 0.5438, 0.9046], ["O", 0.5351, 0.221, 0.9608], ["Ca", 0.7752, 0.7914, 0.8328], ["Ca", 0.6068, 0.1711, 0.6765], ["Ca", 0.2233, 0.3583, 0.5743], ["O", 0.4483, 0.3223, 0.6812], ["O", 0.64, 0.6269, 0.9876], ["Ca", 0.0051, 0.4962, 0.9559], ["O", 0.9937, 0.2599, 0.4627], ["O", 0.2161, 0.5365, 0.965], ["O", 0.9928, 0.4683, 0.3961], ["O", 0.7604, 0.0655, 0.4622], ["Ca", 0.8821, 0.3931, 0.6564], ["O", 0.5487, 0.2949, 0.4597], ["O", 0.5936, 0.6696, 0.8675], ["Ca", 0.518, 0.0106, 0.946], ["Ca", 0.6459, 0.0879, 0.8423], ["Ca", 0.1926, 0.655, 0.4409], ["O", 0.2742, 0.749, 0.8956], ["Ca", 0.845, 0.9903, 0.8987], ["O", 0.0088, 0.3729, 0.8389], ["Ca", 0.8706, 0.6549, 0.5863], ["La", 0.149, 0.1644, 0.4941], ["O", 0.1894, 0.2236, 0.6171], ["O", 0.7203, 0.7325, 0.4001], ["Ca", 0.0089, 0.2615, 0.4046], ["O", 0.0344, 0.0448, 0.3941], ["O", 0.9822, 0.7438, 0.7199], ["O", 0.6256, 0.1314, 0.3733], ["O", 0.7256, 0.0364, 0.9617]]}, "structure_after_r2scan": {"lattice_angstrom": [[10.88, 0.0, 0.0], [0.0, 10.88, 0.0], [0.0, 0.0, 37.817]], "sites_fractional": [["Si", 0.9738, 0.986, 0.3581], ["Si", 0.2694, 0.2708, 0.3565], ["Si", 0.024, 0.5193, 0.3585], ["Si", 0.2267, 0.73, 0.3596], ["Si", 0.5153, 0.0271, 0.3596], ["Si", 0.7259, 0.2312, 0.3621], ["Si", 0.4744, 0.4812, 0.3611], ["Si", 0.7644, 0.7777, 0.3608], ["Si", 0.1266, 0.379, 0.322], ["Si", 0.3771, 0.129, 0.3222], ["Si", 0.1229, 0.8777, 0.3245], ["Si", 0.3712, 0.6239, 0.3242], ["Si", 0.6221, 0.3763, 0.3261], ["Si", 0.8675, 0.129, 0.3237], ["Si", 0.6216, 0.8796, 0.3244], ["Si", 0.8721, 0.6277, 0.3258], ["Si", 0.9989, 0.2497, 0.288], ["Si", 0.25, 0.0002, 0.288], ["Si", 0.9988, 0.75, 0.2882], ["Si", 0.2512, 0.5018, 0.2865], ["Si", 0.5031, 0.2536, 0.2872], ["Si", 0.7487, 0.0001, 0.2872], ["Si", 0.4993, 0.7496, 0.2886], ["Si", 0.749, 0.4999, 0.2892], ["Si", 0.125, 0.125, 0.2517], ["Si", 0.375, 0.375, 0.2517], ["Si", 0.125, 0.625, 0.2517], ["Si", 0.375, 0.875, 0.2517], ["Si", 0.625, 0.125, 0.2517], ["Si", 0.875, 0.375, 0.2517], ["Si", 0.625, 0.625, 0.2517], ["Si", 0.875, 0.875, 0.2517], ["Si", 0.0, 0.0, 0.2158], ["Si", 0.25, 0.25, 0.2158], ["Si", 0.0, 0.5, 0.2158], ["Si", 0.25, 0.75, 0.2158], ["Si", 0.5, 0.0, 0.2158], ["Si", 0.75, 0.25, 0.2158], ["Si", 0.5, 0.5, 0.2158], ["Si", 0.75, 0.75, 0.2158], ["Si", 0.125, 0.375, 0.1798], ["Si", 0.375, 0.125, 0.1798], ["Si", 0.125, 0.875, 0.1798], ["Si", 0.375, 0.625, 0.1798], ["Si", 0.625, 0.375, 0.1798], ["Si", 0.875, 0.125, 0.1798], ["Si", 0.625, 0.875, 0.1798], ["Si", 0.875, 0.625, 0.1798], ["Si", 0.0, 0.25, 0.1438], ["Si", 0.25, 0.0, 0.1438], ["Si", 0.0, 0.75, 0.1438], ["Si", 0.25, 0.5, 0.1438], ["Si", 0.5, 0.25, 0.1438], ["Si", 0.75, 0.0, 0.1438], ["Si", 0.5, 0.75, 0.1438], ["Si", 0.75, 0.5, 0.1438], ["Si", 0.125, 0.125, 0.1079], ["Si", 0.375, 0.375, 0.1079], ["Si", 0.125, 0.625, 0.1079], ["Si", 0.375, 0.875, 0.1079], ["Si", 0.625, 0.125, 0.1079], ["Si", 0.875, 0.375, 0.1079], ["Si", 0.625, 0.625, 0.1079], ["Si", 0.875, 0.875, 0.1079], ["Si", 0.0008, 0.9979, 0.072], ["Si", 0.2527, 0.248, 0.0731], ["Si", 0.0017, 0.4989, 0.0715], ["Si", 0.2513, 0.7486, 0.0707], ["Si", 0.5009, 0.9992, 0.071], ["Si", 0.7506, 0.2481, 0.0712], ["Si", 0.4991, 0.4997, 0.0721], ["Si", 0.7509, 0.7504, 0.0725], ["Si", 0.1294, 0.3706, 0.0371], ["Si", 0.375, 0.1265, 0.0357], ["Si", 0.1241, 0.8731, 0.0348], ["Si", 0.378, 0.6236, 0.0342], ["Si", 0.6191, 0.3704, 0.0363], ["Si", 0.8761, 0.1209, 0.0355], ["Si", 0.629, 0.8745, 0.0353], ["Si", 0.8768, 0.627, 0.0364], ["Si", 0.0258, 0.2249, 0.0018], ["Si", 0.2331, 0.0193, 0.0004], ["Si", 0.9777, 0.7697, 0.9982], ["Si", 0.2696, 0.4741, 0.0002], ["Si", 0.4754, 0.2689, 0.9981], ["Si", 0.7721, 0.9776, 0.9984], ["Si", 0.5296, 0.7288, 0.9991], ["Si", 0.7299, 0.5156, 0.0043], ["Ca", 0.4379, 0.2498, 0.7398], ["Ca", 0.4589, 0.8658, 0.6932], ["O", 0.975, 0.7164, 0.8286], ["O", 0.883, 0.3505, 0.7594], ["Ca", 0.6879, 0.4071, 0.7543], ["Ca", 0.8427, 0.2809, 0.5686], ["O", 0.0224, 0.3582, 0.6874], ["O", 0.6265, 0.6895, 0.5645], ["O", 0.1901, 0.6833, 0.5027], ["Ca", 0.5418, 0.6806, 0.7736], ["O", 0.0931, 0.105, 0.7198], ["La", 0.4163, 0.7827, 0.8525], ["O", 0.6996, 0.2669, 0.5249], ["O", 0.7703, 0.781, 0.6316], ["O", 0.2734, 0.2636, 0.7743], ["O", 0.4215, 0.0393, 0.7278], ["Ca", 0.2331, 0.0503, 0.7629], ["Ca", 0.7551, 0.0413, 0.5221], ["Ca", 0.7479, 0.2496, 0.46], ["O", 0.5146, 0.5671, 0.5007], ["O", 0.4848, 0.4771, 0.7509], ["O", 0.8803, 0.5647, 0.5334], ["O", 0.2486, 0.448, 0.4571], ["Ca", 0.0648, 0.1186, 0.9215], ["Ca", 0.3165, 0.4647, 0.7857], ["O", 0.4533, 0.9745, 0.3953], ["Ca", 0.5666, 0.7751, 0.6171], ["Ca", 0.9187, 0.5133, 0.8043], ["La", 0.2644, 0.8851, 0.4952], ["O", 0.2098, 0.2074, 0.3913], ["La", 0.602, 0.7782, 0.5101], ["O", 0.8451, 0.0696, 0.5773], ["O", 0.643, 0.4083, 0.8977], ["Ca", 0.683, 0.485, 0.527], ["Ca", 0.9425, 0.4621, 0.485], ["La", 0.7404, 0.7137, 0.6902], ["La", 0.005, 0.7246, 0.8892], ["O", 0.8119, 0.8456, 0.5011], ["O", 0.071, 0.1303, 0.8051], ["La", 0.5721, 0.4484, 0.8403], ["La", 0.1858, 0.225, 0.6764], ["Ca", 0.9726, 0.519, 0.7218], ["Ca", 0.5053, 0.4904, 0.6895], ["Ca", 0.9786, 0.7255, 0.5095], ["Ca", 0.0509, 0.0697, 0.5797], ["O", 0.7872, 0.2806, 0.3979], ["O", 0.2959, 0.0888, 0.4622], ["O", 0.1081, 0.5089, 0.7698], ["O", 0.2771, 0.7763, 0.3975], ["Ca", 0.6251, 0.9916, 0.757], ["O", 0.8746, 0.8776, 0.3702], ["O", 0.2947, 0.9638, 0.965], ["Ca", 0.84, 0.1845, 0.7176], ["Ca", 0.7476, 0.2489, 0.95], ["O", 0.7631, 0.1713, 0.6616], ["O", 0.1245, 0.1175, 0.9873], ["O", 0.1258, 0.8859, 0.7773], ["Ca", 0.4879, 0.7647, 0.4083], ["La", 0.8853, 0.8969, 0.443], ["O", 0.3794, 0.3668, 0.8441], ["O", 0.3736, 0.3741, 0.9873], ["O", 0.1, 0.883, 0.4553], ["Ca", 0.7574, 0.0005, 0.6274], ["O", 0.6882, 0.2722, 0.8274], ["O", 0.1229, 0.6264, 0.3716], ["O", 0.8758, 0.8742, 0.987], ["O", 0.7296, 0.4964, 0.698], ["O", 0.6059, 0.8085, 0.731], ["Ca", 0.5444, 0.4638, 0.4522], ["Ca", 0.8603, 0.1823, 0.8036], ["O", 0.5145, 0.0616, 0.8923], ["O", 0.3748, 0.3696, 0.373], ["O", 0.7858, 0.4571, 0.9687], ["O", 0.561, 0.9603, 0.6492], ["Ca", 0.9846, 0.9158, 0.7358], ["O", 0.5503, 0.0003, 0.517], ["O", 0.0447, 0.2598, 0.5527], ["Ca", 0.5273, 0.033, 0.4541], ["O", 0.744, 0.4622, 0.4649], ["O", 0.7063, 0.5739, 0.7997], ["O", 0.4848, 0.7804, 0.9609], ["O", 0.9742, 0.2819, 0.9658], ["O", 0.5581, 0.8813, 0.8133], ["La", 0.6978, 0.6049, 0.9179], ["O", 0.7949, 0.7731, 0.8938], ["Ca", 0.1469, 0.6992, 0.792], ["O", 0.9521, 0.6458, 0.4536], ["O", 0.0178, 0.9392, 0.89], ["Ca", 0.813, 0.5584, 0.4173], ["Ca", 0.3365, 0.2796, 0.4353], ["Ca", 0.8367, 0.3448, 0.8761], ["Ca", 0.4202, 0.2494, 0.9011], ["Ca", 0.2195, 0.9901, 0.4128], ["O", 0.8656, 0.1798, 0.9073], ["O", 0.1508, 0.0129, 0.5312], ["O", 0.8312, 0.0307, 0.7559], ["O", 0.7942, 0.4368, 0.6037], ["O", 0.313, 0.3173, 0.5334], ["O", 0.6377, 0.2118, 0.733], ["O", 0.3548, 0.6647, 0.8062], ["O", 0.5088, 0.6791, 0.6663], ["Ca", 0.0046, 0.9484, 0.8266], ["Ca", 0.0781, 0.2875, 0.758], ["O", 0.8002, 0.9926, 0.8389], ["O", 0.523, 0.5467, 0.3968], ["O", 0.0312, 0.7126, 0.9617], ["La", 0.262, 0.7443, 0.9514], ["O", 0.2202, 0.2076, 0.8948], ["Ca", 0.3161, 0.5165, 0.5081], ["Ca", 0.4963, 0.2095, 0.5191], ["La", 0.1744, 0.2712, 0.8404], ["O", 0.4616, 0.8283, 0.4625], ["O", 0.9002, 0.5327, 0.9045], ["O", 0.524, 0.2133, 0.9611], ["Ca", 0.7402, 0.776, 0.8346], ["Ca", 0.5596, 0.1486, 0.677], ["Ca", 0.2032, 0.3212, 0.5821], ["O", 0.4005, 0.3027, 0.6822], ["O", 0.6328, 0.6221, 0.9884], ["Ca", 0.9936, 0.4871, 0.9551], ["O", 0.9742, 0.2635, 0.4659], ["O", 0.2061, 0.5299, 0.9653], ["O", 0.9786, 0.457, 0.3945], ["O", 0.7453, 0.0427, 0.4574], ["Ca", 0.8267, 0.3695, 0.6564], ["O", 0.524, 0.2577, 0.46], ["O", 0.5712, 0.6588, 0.8673], ["Ca", 0.5073, 0.0011, 0.9473], ["Ca", 0.6126, 0.0749, 0.8416], ["Ca", 0.1531, 0.6407, 0.4406], ["O", 0.2487, 0.7398, 0.8954], ["Ca", 0.8165, 0.9822, 0.8993], ["O", 0.9807, 0.3562, 0.8356], ["Ca", 0.8084, 0.6302, 0.5882], ["La", 0.1441, 0.1994, 0.5008], ["O", 0.1649, 0.1752, 0.62], ["O", 0.7148, 0.742, 0.4], ["Ca", 0.9981, 0.2526, 0.4077], ["O", 0.0157, 0.0386, 0.3962], ["O", 0.9293, 0.7215, 0.7166], ["O", 0.6209, 0.1268, 0.3719], ["O", 0.716, 0.0309, 0.962]]}, "definitions": "The barrier for holes is the channel's valence edge less the insulator's, and that for electrons is the insulator's conduction edge less the channel's. By our own rule, the glass's valence edge passes over one filled level for every 20 anions, which in oxides usually puts it 0.2 to 0.7 eV under the highest, and with nitrogen can put it further. Its conduction edge passes over up to as many empty levels that are spread over fewer than ten atoms.", "run_times": ["r²SCAN and HSE06 on the channel's crystal in our DFT code (8 atoms): 26 s on 16 vCPUs (Intel Xeon).", "melt, quench and vibrations of the glass with PET-MAD, 6 runs (105 atoms): 1,251 to 3,013 s each on 4 vCPUs (AMD EPYC, Intel Xeon).", "r²SCAN relaxation of the glass in our DFT code, 6 runs (105 atoms): 116 to 1,186 s each on 16 vCPUs (AMD EPYC, Intel Xeon).", "levels of the glass in our DFT code, once with HSE06 and twice with dielectric-dependent PBE0, 6 runs (105 atoms): 296 to 961 s each on 16 vCPUs (AMD EPYC, Intel Xeon).", "melt and quench of the insulator on the channel with PET-MAD, 10 runs (230 atoms): 523 to 1,324 s each on 16 vCPUs (AMD EPYC, Intel Xeon).", "r²SCAN relaxation of the stack in our DFT code, 10 runs (230 atoms): 202 to 426 s each on 16 vCPUs (AMD EPYC, Intel Xeon)."]}